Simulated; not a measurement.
{"material": "amorphous La₀.₇Mg₀.₃O₁.₃₅ on 4H-SiC", "family": "amorphous insulators on GaN and silicon carbide", "design": {"channel": "4H-SiC", "host": "La", "guest": "Mg", "share": 0.3, "nitrogen": 0}, "what": "one cell of amorphous La₀.₇Mg₀.₃O₁.₃₅", "formula": "La30Mg13O58", "method": "Quenched from the melt with the learned potential PET-MAD, which also gave the vibrations, and relaxed with its cell in r²SCAN (our DFT code). The gap with vibrations is from one snapshot, so its difference from the gap at rest is noisy. A gap is at Γ. It passes over one filled level for every 20 anions, and up to as many empty ones that are spread over fewer than ten atoms. The optical permittivity is from r²SCAN in VASP.", "check_against_measurements": {"summary": "Barriers for holes were compared with 18 photoemission values from three groups, mostly of simple oxides on GaN. A change of insulator within one group's values was 0.63 eV off, against 1.03 eV for predicting no change, but among the metal oxides alone it was hardly better than predicting no change. Barriers for electrons failed the same check (1.6 eV off, no better than no change), and oxynitrides, the interface's own dipole and the other properties are unchecked.", "properties": {"barrier for holes": {"bar": "missed, with an error in a change of 0.63 eV, where 0.5 was allowed and predicting no change gives 1.03", "least_change_taken_as_resolved": "0.65 eV"}}, "failed": {"barrier for electrons": "an error in a change of 1.63 eV, against a bar of 0.50 and 1.60 for predicting no change"}}, "known_limit": "Against 12 measured cases on GaN and SiC, ten of this method's conduction edges were within about 0.8 eV, as often high as low. MgO's was about 3 eV too low, and that of an oxide of Al and Ti 1.5 eV too high. So a change in the barrier for electrons between insulators was no better than predicting none.", "caveats": ["By our own rule, a cell is partly crystallised if its cations' strongest Bragg peak is over half a perfect crystal's. Glassy ones have 0.15 to 0.4 of it, and some lie between.", "The hybrid's gaps of these glasses can miss those of real films by about 2 eV either way. Silica's is 9.9 eV against a measured 8.9 (Afanas'ev and Stesmans, 2000), and MgO's barriers on GaN are 2.3 eV for holes and 0.1 for electrons, against a measured 1.2 and 2.8 (Supardan and colleagues, 2019)."], "quench_ps": 14.4, "partly_crystallised": false, "density_g_cm3": 5.416, "optical_permittivity_zz": 3.874, "gap_ev": {"r2scan": 3.805, "hse06": 4.785, "dielectric_dependent_pbe0": 5.587, "dielectric_dependent_pbe0_with_vibrations": 5.222}, "cations": {"La": {"anions_around": 6.133, "median_bond_angstrom": 2.448}, "Mg": {"anions_around": 4.154, "median_bond_angstrom": 1.981}}, "largest_force_left_ev_angstrom": 0.027, "structure_from_learned_potential": {"lattice_angstrom": [[11.785, 0.0, 0.0], [0.0, 11.785, 0.0], [0.0, 0.0, 11.785]], "sites_fractional": [["O", 0.3635, 0.6154, 0.1242], ["La", 0.6774, 0.3659, 0.2412], ["La", 0.6806, 0.675, 0.3828], ["La", 0.9144, 0.8918, 0.3919], ["O", 0.4802, 0.3685, 0.1998], ["O", 0.9976, 0.9753, 0.9934], ["Mg", 0.8879, 0.1734, 0.2818], ["La", 0.0827, 0.6195, 0.8724], ["La", 0.4586, 0.8691, 0.4899], ["Mg", 0.8569, 0.9837, 0.0746], ["O", 0.2922, 0.9661, 0.5389], ["O", 0.0563, 0.1591, 0.2554], ["La", 0.2994, 0.6079, 0.6185], ["La", 0.607, 0.6533, 0.7289], ["O", 0.8309, 0.0776, 0.6746], ["O", 0.1521, 0.7152, 0.5239], ["O", 0.5519, 0.106, 0.0915], ["O", 0.3045, 0.1854, 0.1022], ["La", 0.6536, 0.9962, 0.2436], ["O", 0.2852, 0.7415, 0.7743], ["La", 0.1188, 0.1143, 0.0699], ["La", 0.2588, 0.8964, 0.9002], ["O", 0.0352, 0.8013, 0.8075], ["O", 0.6771, 0.8823, 0.4505], ["O", 0.6514, 0.1875, 0.8553], ["Mg", 0.8754, 0.3589, 0.49], ["O", 0.0523, 0.0107, 0.5013], ["Mg", 0.1932, 0.5954, 0.1345], ["O", 0.0075, 0.259, 0.5251], ["La", 0.5735, 0.414, 0.5715], ["O", 0.5978, 0.7893, 0.2054], ["O", 0.8753, 0.6892, 0.3841], ["La", 0.9647, 0.6259, 0.5627], ["O", 0.4532, 0.9815, 0.3073], ["Mg", 0.6987, 0.1579, 0.0187], ["O", 0.7461, 0.9745, 0.9575], ["O", 0.3676, 0.4629, 0.4898], ["La", 0.0649, 0.8279, 0.1268], ["O", 0.4423, 0.5111, 0.7435], ["Mg", 0.7503, 0.826, 0.5964], ["O", 0.4841, 0.2401, 0.5613], ["Mg", 0.8289, 0.4636, 0.7614], ["La", 0.8884, 0.9307, 0.8073], ["O", 0.8893, 0.3148, 0.8131], ["Mg", 0.4266, 0.1574, 0.9886], ["O", 0.5916, 0.5984, 0.9448], ["La", 0.9231, 0.3807, 0.9972], ["O", 0.1013, 0.8806, 0.3142], ["O", 0.736, 0.2834, 0.5713], ["La", 0.6514, 0.1142, 0.5221], ["O", 0.7079, 0.8329, 0.7582], ["O", 0.6029, 0.4915, 0.3878], ["La", 0.9448, 0.5547, 0.2563], ["O", 0.3983, 0.0492, 0.8679], ["O", 0.4537, 0.828, 0.9674], ["O", 0.2305, 0.9428, 0.1053], ["O", 0.7262, 0.3309, 0.0476], ["O", 0.2502, 0.4935, 0.8953], ["O", 0.0147, 0.4884, 0.4227], ["La", 0.1106, 0.3323, 0.3538], ["O", 0.1025, 0.6699, 0.2449], ["O", 0.1855, 0.0169, 0.7627], ["O", 0.7477, 0.5745, 0.1963], ["O", 0.2637, 0.2982, 0.677], ["O", 0.3496, 0.7397, 0.3476], ["La", 0.5818, 0.9733, 0.8454], ["La", 0.1955, 0.0368, 0.3794], ["La", 0.0617, 0.3428, 0.6963], ["Mg", 0.1838, 0.7413, 0.367], ["O", 0.9039, 0.4548, 0.6216], ["La", 0.2575, 0.373, 0.0489], ["Mg", 0.9307, 0.1124, 0.5434], ["O", 0.4861, 0.6986, 0.5784], ["La", 0.6997, 0.7058, 0.0663], ["O", 0.0575, 0.5107, 0.0709], ["La", 0.4032, 0.5248, 0.3024], ["O", 0.4111, 0.3101, 0.9179], ["O", 0.7327, 0.6574, 0.5791], ["La", 0.1233, 0.8789, 0.637], ["Mg", 0.3365, 0.3093, 0.5277], ["O", 0.8554, 0.8592, 0.1814], ["La", 0.349, 0.1034, 0.6847], ["O", 0.1161, 0.5317, 0.6911], ["O", 0.833, 0.0766, 0.4068], ["O", 0.5237, 0.9986, 0.6446], ["O", 0.6694, 0.4581, 0.7457], ["O", 0.871, 0.34, 0.3125], ["O", 0.9148, 0.8395, 0.5921], ["La", 0.4297, 0.1873, 0.2611], ["O", 0.6166, 0.1789, 0.3307], ["O", 0.8912, 0.5452, 0.8891], ["O", 0.2271, 0.4466, 0.2357], ["La", 0.5933, 0.3895, 0.9122], ["La", 0.3896, 0.6388, 0.9268], ["La", 0.3974, 0.8292, 0.1708], ["O", 0.8028, 0.1176, 0.1501], ["O", 0.2731, 0.224, 0.4026], ["Mg", 0.7734, 0.2197, 0.7415], ["O", 0.0954, 0.2797, 0.9758], ["O", 0.1907, 0.7218, 0.0118], ["Mg", 0.3371, 0.3923, 0.7933]]}, "structure_after_r2scan": {"lattice_angstrom": [[11.672, -0.037, -0.107], [-0.037, 12.08, 0.203], [-0.107, 0.203, 11.77]], "sites_fractional": [["O", 0.367, 0.6214, 0.1292], ["La", 0.6737, 0.3835, 0.2413], ["La", 0.6787, 0.6786, 0.3775], ["La", 0.9204, 0.8941, 0.3881], ["O", 0.4705, 0.3729, 0.1965], ["O", 0.9883, 0.9818, 0.9871], ["Mg", 0.8781, 0.1714, 0.2758], ["La", 0.0859, 0.6196, 0.8679], ["La", 0.4619, 0.8736, 0.4948], ["Mg", 0.8477, 0.9738, 0.0704], ["O", 0.2949, 0.9681, 0.5396], ["O", 0.0496, 0.1583, 0.2543], ["La", 0.3036, 0.6107, 0.6163], ["La", 0.6141, 0.6511, 0.7272], ["O", 0.8402, 0.0726, 0.6742], ["O", 0.1506, 0.7177, 0.5232], ["O", 0.5493, 0.1098, 0.0988], ["O", 0.3025, 0.1807, 0.1056], ["La", 0.6518, 0.9987, 0.2544], ["O", 0.2871, 0.7414, 0.7734], ["La", 0.1109, 0.1158, 0.0704], ["La", 0.2546, 0.8962, 0.8965], ["O", 0.0422, 0.8053, 0.8152], ["O", 0.6755, 0.8801, 0.4479], ["O", 0.6774, 0.1485, 0.8676], ["Mg", 0.8741, 0.356, 0.484], ["O", 0.0544, 0.0104, 0.4973], ["Mg", 0.1897, 0.5965, 0.1311], ["O", 0.0074, 0.2571, 0.5219], ["La", 0.5717, 0.4114, 0.573], ["O", 0.593, 0.803, 0.2172], ["O", 0.8768, 0.6952, 0.3837], ["La", 0.9634, 0.6214, 0.5571], ["O", 0.4473, 0.9871, 0.3134], ["Mg", 0.6915, 0.1745, 0.0323], ["O", 0.7452, 0.8978, 0.9685], ["O", 0.3657, 0.4648, 0.4944], ["La", 0.0655, 0.8299, 0.1209], ["O", 0.4399, 0.5109, 0.749], ["Mg", 0.754, 0.8205, 0.5898], ["O", 0.4819, 0.2427, 0.5595], ["Mg", 0.8283, 0.4476, 0.7493], ["La", 0.8871, 0.9184, 0.8058], ["O", 0.8961, 0.3073, 0.8136], ["Mg", 0.4224, 0.1501, 0.9906], ["O", 0.5919, 0.5987, 0.9386], ["La", 0.9238, 0.39, 0.9941], ["O", 0.1116, 0.8866, 0.3084], ["O", 0.7361, 0.2819, 0.5787], ["La", 0.6536, 0.1209, 0.5258], ["O", 0.7024, 0.8309, 0.746], ["O", 0.599, 0.494, 0.39], ["La", 0.9412, 0.5715, 0.2506], ["O", 0.4027, 0.0436, 0.87], ["O", 0.4763, 0.8179, 0.9818], ["O", 0.229, 0.9446, 0.0905], ["O", 0.7221, 0.3374, 0.048], ["O", 0.2549, 0.4924, 0.909], ["O", 0.0058, 0.485, 0.4129], ["La", 0.0991, 0.3314, 0.3446], ["O", 0.1101, 0.6769, 0.2432], ["O", 0.1859, 0.0146, 0.7574], ["O", 0.7388, 0.5837, 0.2005], ["O", 0.264, 0.2963, 0.6809], ["O", 0.3553, 0.7379, 0.353], ["La", 0.5885, 0.9691, 0.8473], ["La", 0.1981, 0.0433, 0.3779], ["La", 0.0621, 0.3435, 0.691], ["Mg", 0.1872, 0.747, 0.3669], ["O", 0.9051, 0.4492, 0.6119], ["La", 0.2743, 0.3695, 0.0618], ["Mg", 0.9349, 0.1101, 0.5393], ["O", 0.4875, 0.7024, 0.5831], ["La", 0.6741, 0.7313, 0.059], ["O", 0.0375, 0.5347, 0.0684], ["La", 0.3973, 0.5281, 0.3058], ["O", 0.4152, 0.3037, 0.9168], ["O", 0.7391, 0.6543, 0.5769], ["La", 0.125, 0.8771, 0.6329], ["Mg", 0.3308, 0.312, 0.5277], ["O", 0.8705, 0.8642, 0.1921], ["La", 0.3501, 0.1037, 0.6845], ["O", 0.1252, 0.5272, 0.6899], ["O", 0.8291, 0.074, 0.4048], ["O", 0.526, 0.006, 0.6452], ["O", 0.6671, 0.4525, 0.7481], ["O", 0.8634, 0.3335, 0.307], ["O", 0.9199, 0.8343, 0.5936], ["La", 0.4322, 0.1896, 0.266], ["O", 0.6191, 0.1868, 0.3311], ["O", 0.9039, 0.5354, 0.8615], ["O", 0.2205, 0.4517, 0.2327], ["La", 0.5852, 0.4059, 0.9155], ["La", 0.3878, 0.6444, 0.9285], ["La", 0.3932, 0.8298, 0.1757], ["O", 0.7993, 0.1057, 0.143], ["O", 0.2683, 0.2309, 0.4004], ["Mg", 0.7862, 0.2032, 0.7516], ["O", 0.0954, 0.2916, 0.0019], ["O", 0.1951, 0.7229, 0.0094], ["Mg", 0.3311, 0.3939, 0.7973]]}, "run_times": ["r²SCAN and HSE06 on the channel's crystal in our DFT code (8 atoms): 8 s on 16 vCPUs (Intel Xeon).", "melt, quench and vibrations of the glass with PET-MAD, 6 runs (101 atoms): 1,826 to 1,907 s each on 4 vCPUs (AMD EPYC).", "r²SCAN relaxation of the glass in our DFT code, 6 runs (101 atoms): 114 to 884 s each on 16 vCPUs (AMD EPYC, Intel Xeon).", "levels of the glass in our DFT code, once with HSE06 and twice with dielectric-dependent PBE0, 6 runs (101 atoms): 288 to 979 s each on 16 vCPUs (AMD EPYC, Intel Xeon).", "melt and quench of the insulator on the channel with PET-MAD, 10 runs (274 atoms): 724 to 2,111 s each on 16 vCPUs (AMD EPYC, Intel Xeon).", "r²SCAN relaxation of the stack in our DFT code, 10 runs (370 atoms): 243 to 831 s each on 16 vCPUs (AMD EPYC, Intel Xeon)."]}